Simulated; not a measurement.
{"formula": "V3B4", "space_group": "Immm", "property": "core-level shift in X-ray photoemission", "of": {"line": "V 2p", "reference": "vanadium, in space group 229"}, "method": {"name": "r²SCAN without spin–orbit coupling, with a core electron lifted to the Fermi level on one atom in a supercell of 63 atoms, and the valence electrons relaxed (ΔSCF). Our own script subtracts the reference crystal's result", "program": "VASP 6.6.1", "known_error": "In our tests on 43 lines of metals it missed the measured shifts by 0.3 eV on average, and Pd's and Pt's in intermetallics were about 0.6 too high."}, "notes": ["The sites of V are numbered as the structure lists them, and a value without a site is the mean over its atoms.", "A positive shift is a higher binding energy than the reference's. The initial-state part is from the level's depth in the ground state, and the screening part is positive where the hole is screened less well than in the reference. Satellites, vibrations and surfaces are left out.", "The level's depth is from the crystal's own cell, and the screening part from two runs of the supercell with the same settings, with the hole and without. There the hole's atom is a species of its own, and the others may have softer PAW files.", "The reference was calculated at its measured structure.", "The remaining notes are on the crystal's structure and ground state.", "A real form can lie above another if it is made at high pressure or temperature. DFT can also misrank two forms, as r²SCAN puts rutile above anatase, and hcp Co above bcc."], "structure": {"cell": {"a": 2.968, "b": 3.025, "c": 13.153}, "sites": [["V", "2a", 0, 0, 0], ["V", "4j", 0.5, 0, 0.1875], ["B", "4i", 0, 0, 0.4344], ["B", "4j", 0.5, 0, 0.3633]], "relaxed_in": "r²SCAN", "starting_structure": "a calculated one from the Materials Project"}, "values": {"binding_energy_from_the_fermi_level_eV": 513.04, "binding_energy_shift_eV": 0.94, "initial_state_part_eV": 0.87, "screening_part_eV": 0.07, "binding_energy_from_the_fermi_level_by_site_eV": {"V1": 513.29, "V2": 512.92}, "binding_energy_shift_by_site_eV": {"V1": 1.19, "V2": 0.82}, "initial_state_part_by_site_eV": {"V1": 1.18, "V2": 0.71}, "screening_part_by_site_eV": {"V1": 0.01, "V2": 0.11}, "counted_from": "the Fermi level", "reference_counted_from": "the Fermi level"}, "ground_state": {"method": "r²SCAN", "program": "our DFT code", "energy_above_hull_meV_per_atom": 6, "magnetic_order": "none"}, "notes_on_the_results": {"notes": ["The remaining notes are on the crystal's structure and ground state.", "The crystal lies 6 meV per atom above another structure of this formula, one from our own calculations in space group P-4m2."]}, "run_times": {"this_property": ["VASP, r²SCAN ground state with its core levels, 2 runs: 14 s (1 atom, 25×25×25 k-mesh) and 59 s (7 atoms, 1,600 k-points) on 16 vCPUs (AMD EPYC).", "VASP, r²SCAN ΔSCF core-level binding energy from a ground state and a core-hole run, 3 runs: from 2.9 min (27 atoms, 4×4×4 k-mesh) to 10 min (63 atoms, 48 k-points) on 16 vCPUs, summing to 22 min.", "Together these used 6.2 vCPU-hours.", "Its runs, timed or not, include those on its reference."]}}